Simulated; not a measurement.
{"formula": "Ti2NiPdSn2", "space_group": "Pm", "property": "band gap", "method": {"name": "HSE06, without phonons or spin–orbit coupling, but for the values that name the coupling", "program": "dft", "known_error": "In our tests on eight compounds of Cr, Fe, Co or Ni without moments, HSE06's gap was always wider than the measured one, by 0.5 to 2.3 eV, about as much as it lay above plain r²SCAN's."}, "notes": ["The change that spin–orbit coupling makes to the gap is from HSE06 made self-consistent with it.", "Coordinates of k are in the reciprocal axes of the conventional cell."], "values": {"band_gap_eV": 0.44, "gap_type": "indirect", "valence_top_at": "Γ", "conduction_bottom_at": "zone-boundary point k = (0.5, 0.5, −0.5)", "least_direct_gap_eV": 0.56, "least_direct_gap_at": "Γ", "band_gap_with_spin_orbit_eV": 0.43, "least_direct_gap_with_spin_orbit_eV": 0.55}, "structure": {"cell": {"a": 7.41, "b": 4.264, "c": 14.17, "beta": 99.78}, "sites": [["Ti", "1a", 0, 0, 0], ["Ti", "1a", 0.2419, 0, 0.7488], ["Ti", "1a", 0.4896, 0, 0.489], ["Ti", "1a", 0.752, 0, 0.249], ["Ti", "1b", 0.2381, 0.5, 0.2474], ["Ti", "1b", 0.4841, 0.5, 0.9954], ["Ti", "1b", 0.7409, 0.5, 0.7454], ["Ti", "1b", 0.9909, 0.5, 0.4886], ["Ni", "1a", 0.0569, 0, 0.1856], ["Ni", "1a", 0.3018, 0, 0.9348], ["Ni", "1a", 0.8061, 0, 0.4287], ["Ni", "1b", 0.3024, 0.5, 0.4283], ["Pd", "1a", 0.5531, 0, 0.6818], ["Pd", "1b", 0.0536, 0.5, 0.6827], ["Pd", "1b", 0.5564, 0.5, 0.1845], ["Pd", "1b", 0.8056, 0.5, 0.9351], ["Sn", "1a", 0.1193, 0, 0.37], ["Sn", "1a", 0.3597, 0, 0.1199], ["Sn", "1a", 0.6077, 0, 0.8733], ["Sn", "1a", 0.8641, 0, 0.6113], ["Sn", "1b", 0.1247, 0.5, 0.874], ["Sn", "1b", 0.3623, 0.5, 0.6112], ["Sn", "1b", 0.6187, 0.5, 0.3744], ["Sn", "1b", 0.8779, 0.5, 0.1253]], "relaxed_in": "r²SCAN", "starting_structure": "a calculated one from the Open Quantum Materials Database"}, "ground_state": {"method": "r²SCAN", "program": "dft", "energy_above_hull_meV_per_atom": 12, "band_gap_eV": 0.34, "band_gap_with_spin_orbit_eV": 0.32, "magnetic_order": "none"}, "run_times": {"this_property": ["HSE06 single point with band energies (24 atoms, 40 k-points, bands at 3 k-points): 75 s on 32 vCPUs (AMD EPYC).", "HSE06 single point with band energies (24 atoms, 8 k-points, bands at 1 k-point): 37 s on 16 vCPUs (AMD EPYC).", "HSE06+SOC single point with band energies (24 atoms, 8 k-points, bands at 1 k-point): 3.0 min on 32 vCPUs (AMD EPYC).", "Together these used 2.4 vCPU-hours."]}}